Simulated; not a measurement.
{"property": "binding of a point defect to a dislocation", "host": "InP", "host_structure": "zinc-blende", "dislocation": "perfect 60° dislocation", "burgers_vector": "1/2⟨110⟩, 4.18 Å long", "line": "⟨110⟩", "glide_plane": "{111}", "core": "P core", "form": "glide set, with a 5/7 ring and a single period (rings as seen along the line)", "defect": "P vacancy", "series": ["Substitutes for P, and its vacancy, at the perfect 60° dislocation (P core) in InP, by defect", "P vacancy at the dislocations of InP, by dislocation"], "definition": "The defect's energy in the perfect crystal less that at its best place found at the core, each over the same cell without it, so that a positive value means attraction. The defect is defined by the atoms added and removed, and may take any shape. The main value has the Fermi level 63% of the way up each method's own gap, which is about as near to the middle as the clean cores stay neutral in HSE06, and on each side the charge that HSE06 makes stable there, among those found. The cores' own bands keep their filling.", "cell": "A periodic cell of 576 atoms, 16.7 Å long along the line, has two straight dislocations of opposite sign. Each lies 20 Å from the nearest other, and the cell was strained to cancel its mean stress, except along the line. They were begun undissociated, and the cell is too small for widely split partials. The two cores are chemically unlike, and can carry opposite charges, which shifts each one's electrostatic potential. One dislocation takes the defect.", "method": "Plane-wave PAW DFT in our DFT code, at 0 K, with no vibrations or spin–orbit coupling. Every run has a cutoff of 330 eV (the middle of its fade, and below the program's default for many elements) and Gaussian smearing of 0.01 eV. r²SCAN relaxed the structures, at its own lattice. The values in HSE06 and a dielectric-dependent r²SCAN hybrid (10.3% exact exchange, which is 1/ε∞ in r²SCAN) are single points on those. Each supercell's energy follows our DFT code's search for lower electronic states, magnetic ones included. The reference is a perfect supercell of 576 atoms with the same length along the line. Forces are under 0.02 eV/Å, at the k-point (¼, ¼, ¼). Charged cells have Kumagai and Oba's correction, with r²SCAN's static permittivity (a mean of 12.7), and the two cells are aligned by the potential at the atoms farthest from the cores. A charge counts only where our own test finds its carriers bound to the defect, and not spread through the cell or along a core. A carrier that only a hybrid's own relaxation would trap is missed.", "search": "At the core the learned potential PET-MAD made 57 relaxations, from unlike sites and from random leaps. At each charge of the main search another learned potential relaxed 37 starts. In 124 more in all, a neighbour had filled the vacancy. DFT relaxed 40 structures: the lowest of those and some sites picked for their strain or bonding, and at other charges its own lowest and some with a bond opened. The perfect crystal was searched likewise, with 29 in DFT.", "known_errors": "This kind of calculation missed its small check against measurements. In Si, r²SCAN binds neutral O 44% and neutral B 90% more strongly than measured, and neutral Au 53% more weakly, though measurements average over sites. A weaker check of sites, mostly against images of nitride alloys, passed with 9 of 10: in eight cases in GaN, AlN and diamond (four from one experiment) r²SCAN puts the solute on the observed side of the core, as its size alone would, and in GaN it picks the dislocation that gathers more Al, but not the one that gathers more Mg. Binding energies in other hosts, and the charge levels, are unchecked. In 15 repeats, a cell with 1.8 times the atoms changed r²SCAN's binding by 0.025 eV (3%) on average, and by up to 0.08 eV (20%) for a charged dopant in GaAs. In 5, a longer line changed it by 0.016 eV (1%) on average. In 29 random cases, two searches from different seeds, one twice as wide and neither with exchanges of atoms, gave main values within 0.05 eV in 25. For a vacancy and an interstitial in SiC they differed by 0.6 and 0.7 eV (19 and 66%). In 6 cases the energy at some charge differed by over 0.1 eV, so the other charges and the levels are less sure. On 67 bindings in 14 semiconductors, r²SCAN in VASP differed by 0.024 eV (2%) on average, and at most by 0.18 eV (43%), for Cu in InP. That leaves out five in which VASP ended in another spin state, and those in which it gave no value. In 58 tests of r²SCAN, PBEsol and RPBE on small cells, these settings gave forces within 0.5% of those at 600 eV with the default cores.", "doubts": ["A charged defect's binding here includes the electrostatic potential of a charged line, which depends on the distance to the other core, and in a real crystal on its screening."], "charge": {"at_the_core": 1, "in_the_perfect_crystal": 1}, "binding_energy_eV": {"r²SCAN": 2.11, "HSE06": 2.18, "dielectric-dependent r²SCAN hybrid": 2.19}, "agreement": "All find attraction. They span 0.08 eV, or 4% of their mean size.", "by_charge": {"+3": {"r²SCAN at the core": "2 P + 2 In at 1.91–2.79 Å from the defect's middle, 0.0 μB, but not stable while the clean core is neutral, so the core itself may hold these carriers", "r²SCAN in the perfect crystal": "4 In at 3.13–3.14 Å from the defect's middle, 0.0 μB, and metastable, as freeing carriers to a band gains 0.08 eV"}, "+2": {"r²SCAN at the core": "2 P + 1 In at 2.29–2.52 Å from the defect's middle, 1.0 μB, but not stable while the clean core is neutral, so the core itself may hold these carriers", "r²SCAN in the perfect crystal": "4 In at 2.68–2.86 Å from the defect's middle, 1.0 μB, and metastable, as freeing carriers to a band gains 0.20 eV"}, "+1": {"r²SCAN at the core": "1 P + 2 In at 1.64–2.43 Å from the defect's middle, 0.0 μB", "r²SCAN in the perfect crystal": "3 In at 2.16–2.86 Å from the defect's middle, 0.0 μB", "binding_eV": {"r²SCAN": 2.11, "HSE06": 2.18}}, "0": {"r²SCAN at the core": "1 P + 2 In at 1.84–2.28 Å from the defect's middle, 1.0 μB", "r²SCAN in the perfect crystal": "4 In at 2.28–2.29 Å from the defect's middle, 1.0 μB", "binding_eV": {"r²SCAN": 2.09, "HSE06": 2.21}}, "−1": {"r²SCAN at the core": "2 In + 1 P at 2.11–2.20 Å from the defect's middle, 0.0 μB", "r²SCAN in the perfect crystal": "4 In at 2.20–2.21 Å from the defect's middle, 0.0 μB", "binding_eV": {"r²SCAN": 2.01, "HSE06": 2.14}}, "−2": {"r²SCAN at the core": "not calculated", "r²SCAN in the perfect crystal": "4 In at 2.11 Å from the defect's middle, 1.0 μB, and metastable, as freeing carriers to a band gains 0.55 eV"}, "−3": {"r²SCAN at the core": "changes the other dislocation's bonds, probably by passing carriers to it", "r²SCAN in the perfect crystal": "4 In at 2.02–2.03 Å from the defect's middle, 0.0 μB, and metastable, as freeing carriers to a band gains 1.07 eV"}}, "charge_levels": {"about": "Transitions between the charges that count, in eV above the perfect crystal's valence edge, so with no shallow, hydrogen-like ones. HSE06 has only the charges that r²SCAN makes stable, or nearly so, in or near its gap, at the core or in the crystal. The core's are given only within the window in which the clean core stays neutral, as judged by the clean array's bands and by opening or forming a bond to trap two carriers, with like trials of one.", "r²SCAN": {"crystal's_gap": 1.03, "in_the_perfect_crystal": {"+1/−1": 0.76}, "window": [0.53, 0.89], "at_the_core": {"+1/−1": 0.81}, "binding_eV_with_the_Fermi_level_at_the_window's_ends": [2.11, 2.01]}, "HSE06": {"crystal's_gap": 1.36, "in_the_perfect_crystal": {"+3/+1": 0.28, "+1/−1": 1.07}, "window": [0.81, 1.2], "at_the_core": {"+1/−1": 1.09}, "binding_eV_with_the_Fermi_level_at_the_window's_ends": [2.18, 2.14]}}, "by_place": {"about": "r²SCAN's binding at each unlike place that it relaxed, with the charge +1 there and in the perfect crystal. A vacancy that hopped has no volume here.", "columns": ["x from the core's middle (Å)", "y", "the clean site's volume (% over the crystal's)", "nearest atoms", "binding (eV)"], "rows": [[1.0, 0.0, null, "1 P + 2 In at 1.64–2.43 Å from the defect's middle", 2.11], [1.0, 0.0, null, "2 P + 1 In at 2.09–2.52 Å from the defect's middle", 1.87], [1.0, 0.0, null, "1 P + 1 In at 2.00–2.82 Å from the defect's middle", 1.75], [1.0, 0.0, 1.0, "1 P + 1 In at 2.01–2.82 Å from the defect's middle", 1.75], [-0.3, 0.1, -9.4, "1 P + 2 In at 1.78–2.65 Å from the defect's middle", 1.68], [1.0, 0.0, 1.0, "1 P + 1 In at 1.75–2.72 Å from the defect's middle", 1.52], [1.0, 0.0, null, "1 P + 1 In at 1.75–2.72 Å from the defect's middle", 1.52], [0.9, 0.0, 1.0, "3 In + 1 P at 2.11–2.72 Å from the defect's middle", 1.49], [0.9, 0.0, null, "3 In + 1 P at 2.11–2.72 Å from the defect's middle", 1.49], [-0.7, -3.4, -7.0, "3 In at 2.03–2.40 Å from the defect's middle", 1.37], [11.0, 10.5, -0.1, "2 In at 2.14–2.16 Å from the defect's middle", 0.04, "between the dislocations"]]}, "structures_in_r²SCAN": {"about": "Of the main states. Atoms are given in Å from the middle of the defect, with z along the line, and at the core y normal to {111}. The crystal's nearest neighbours are 2.56 Å apart.", "clean_core": {"period_ang": 4.18, "in_8.35_ang_of_line": {"rings_of_3_4_5_or_7_atoms": {"5": 2, "7": 6}, "atoms_without_their_four_usual_neighbours": {"P bonded to 2 In and 1 P": 2, "P bonded to 3 In and 1 P": 2}}, "shortest_and_longest_bonds_ang": {"In–P": [2.49, 2.72], "P–P": [2.21, 2.21]}, "least_and_greatest_bond_angle_deg": [83, 136]}, "at_the_core": {"ang_from_the_core's_middle": 1.0, "side": "level with its middle", "nearest_atoms": "1 P + 2 In at 1.64–2.43 Å from the defect's middle", "moment_added_to_the_cell_muB": 0.0, "charge_correction_eV": 0.06, "atoms": ["P -1.59 -0.01 -0.41", "In 1.95 0.49 0.44", "In 0.75 -2.07 1.02", "In -2.65 0.94 1.69", "In -2.60 -2.33 -0.58", "P 1.61 3.20 0.10", "P 3.35 0.10 -1.75", "In -2.91 1.02 -2.24", "P 1.70 -3.25 -1.12", "P -1.49 -3.26 1.46", "In 0.61 -2.61 -3.36", "P -1.81 -0.04 4.00", "P 3.64 0.11 2.47", "P -2.21 3.50 1.93"]}, "in_the_perfect_crystal": {"nearest_atoms": "3 In at 2.16–2.86 Å from the defect's middle", "ang_off_its_site": 0.0, "host_atoms_that_moved_over_0.3_bonds": 0, "moment_added_to_the_cell_muB": 0.0, "charge_correction_eV": 0.06, "atoms": ["In -1.04 0.57 -1.80", "In -0.08 -2.16 -0.14", "In 2.70 0.94 -0.03", "In -1.38 0.94 2.35", "P -1.16 3.21 -2.01", "P 1.13 -3.27 1.94", "P -3.56 -0.02 -2.06", "P -2.38 -3.35 -0.02", "P 0.00 -0.02 -4.11", "P 1.17 -3.35 -2.08", "P 3.61 -0.01 2.11", "P 2.40 3.43 0.00", "P -1.20 3.43 2.08", "P 0.02 -0.01 4.20", "P 3.63 -0.02 -2.14", "P -3.67 -0.03 2.08"]}}, "run_times": ["r²SCAN relaxation of the host alone in the dipole's cell, with a search for lower electronic states, in our DFT code (576 atoms): 53 s on one H200.", "a search of a defect's sites and shapes, with the learned potential PET-MAD, 2 runs (576 atoms): 166 to 226 s each on 16 vCPUs (AMD EPYC, Intel Xeon).", "r²SCAN relaxation of the defect in the dipole's cell, with a search for lower electronic states, in our DFT code, 40 runs (575 atoms): 50 to 198 s each on one H100.", "relaxations with a learned potential, and not DFT, 21 runs (575 atoms): 4 to 18 s each on one shared H100.", "HSE06 single point of the defect in the dipole's cell, with a search for lower electronic states, in our DFT code, 5 runs (575 atoms): 119 to 133 s each on one H100.", "HSE06 single point of the host alone in the dipole's cell, with a search for lower electronic states, in our DFT code (576 atoms): 116 s on one H100.", "r²SCAN relaxation of carriers that the clean core traps, in the dipole's cell, with a search for lower electronic states, in our DFT code (576 atoms): 379 s on one H200.", "HSE06 single point of carriers that the clean core traps, in the dipole's cell, with a search for lower electronic states, in our DFT code (576 atoms): 240 s on one H200.", "r²SCAN relaxation of carriers that the clean core traps, in the dipole's cell, with a search for lower electronic states, in our DFT code, 7 runs (576 atoms): 55 to 415 s each on one H100.", "r²SCAN relaxation of the host after the guest has left, in the dipole's cell, with a search for lower electronic states, in our DFT code (576 atoms): 72 s on one H100.", "HSE06 single point of carriers that the clean core traps, in the dipole's cell, with a search for lower electronic states, in our DFT code, 2 runs (576 atoms): 127 to 142 s each on one H100.", "dielectric-dependent r²SCAN hybrid single point of the defect in the dipole's cell, with a search for lower electronic states, in our DFT code (575 atoms): 154 s on one H100.", "dielectric-dependent r²SCAN hybrid single point of the host alone in the dipole's cell, with a search for lower electronic states, in our DFT code (576 atoms): 153 s on one H100.", "r²SCAN relaxation of the host alone in the perfect supercell, with a search for lower electronic states, in our DFT code (576 atoms): 46 s on one H100.", "r²SCAN relaxation of the defect in the perfect supercell, with a search for lower electronic states, in our DFT code, 29 runs (575 atoms): 47 to 193 s each on one H100.", "HSE06 single point of the defect in the perfect supercell, with a search for lower electronic states, in our DFT code, 4 runs (575 atoms): 118 to 126 s each on one H100.", "HSE06 single point of the host alone in the perfect supercell, with a search for lower electronic states, in our DFT code (576 atoms): 111 s on one H200.", "dielectric-dependent r²SCAN hybrid single point of the defect in the perfect supercell, with a search for lower electronic states, in our DFT code (575 atoms): 163 s on one H100.", "dielectric-dependent r²SCAN hybrid single point of the host alone in the perfect supercell, with a search for lower electronic states, in our DFT code (576 atoms): 148 s on one H200."]}